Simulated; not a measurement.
{"formula": "V6O7F5", "space_group": "P1", "property": "magnetocrystalline anisotropy and orbital moments", "method": {"name": "r²SCAN with spin–orbit coupling, by second variation with a local stand-in for r²SCAN's exchange–correlation kernel in the spins' response", "program": "dft", "known_error": "On insulators with first-row d³ or high-spin d⁵ ions in our tests, it missed the measured anisotropy by up to 0.35 meV per magnetic atom."}, "notes": ["The finest k-mesh has 1,536 points, with 113 empty bands and a smearing of 0.1 eV.", "An element's sites are numbered as they come in the structure.", "The remaining notes are on the crystal's structure and ground state.", "In our tests on oxides, the gap in r²SCAN with a U missed measured ones by 0.5 eV on average, and was about as often too wide as too narrow.", "r²SCAN+U can choose the wrong magnetic order, or give one to a crystal that really has none."], "caution": "Some of these results are doubtful; see the notes after them.", "values": {"anisotropy_constant_MJ_per_m3": null}, "structure": {"cell": {"a": 4.606, "b": 5.555, "c": 7.618, "alpha": 86, "beta": 89.38, "gamma": 89.14}, "sites": [["V", "1a", 0, 0, 0], ["V", "1a", 0.0125, 0.6447, 0.3278], ["V", "1a", 0.0542, 0.3204, 0.6691], ["V", "1a", 0.4595, 0.816, 0.6606], ["V", "1a", 0.5258, 0.1555, 0.3341], ["V", "1a", 0.5489, 0.4748, 0.9943], ["O", "1a", 0.2111, 0.3509, 0.4362], ["O", "1a", 0.2342, 0.0099, 0.7741], ["O", "1a", 0.3263, 0.848, 0.4384], ["O", "1a", 0.3289, 0.5261, 0.7664], ["O", "1a", 0.7134, 0.4455, 0.2274], ["O", "1a", 0.8268, 0.944, 0.2258], ["O", "1a", 0.8316, 0.2798, 0.8933], ["F", "1a", 0.2258, 0.6882, 0.0878], ["F", "1a", 0.321, 0.1884, 0.0985], ["F", "1a", 0.7271, 0.7806, 0.8865], ["F", "1a", 0.7241, 0.1099, 0.5721], ["F", "1a", 0.8141, 0.6227, 0.5717]], "relaxed_in": "r²SCAN+U (U = 1 eV on V)", "starting_structure": "a calculated one from the Materials Project"}, "ground_state": {"method": "r²SCAN+U", "program": "dft", "energy_above_hull_meV_per_atom": 34, "magnetic_order": "ferromagnetic"}, "notes_on_the_results": {"notes": ["None of the figures below is given as a value, since r²SCAN loses the gap that the crystal has in its ground state.", "Spin–orbit coupling is added to the collinear state by second variation. In r²SCAN the spin moments within atomic spheres are V1 1.42, V2 1.58, V3 1.47, V4 1.00, V5 1.57, V6 1.53, O1 −0.07, O2 −0.09, O3 −0.06, O4 −0.05, O5 −0.07, O6 −0.08, O7 −0.07, F2 0.04, F3 0.03 μB. This calculation leaves out the U, so its moments and gap differ from the ground state's. The net spin moment gives μ₀M = 0.66 T.", "The easiest direction comes out as [−0.81 1 −0.55]. Spins along [1 0.37 −0.22] cost 0.0108 meV per magnetic atom more, and along [011], the hardest, 0.0221. The barrier between the first two is K = 0.053 MJ/m³, to within about 0.004 from the k-points and their smearing.", "Orbital moments within atomic spheres, in second variation, with the spins along [−0.81 1 −0.55] and then along [1 0.37 −0.22], and positive where parallel to the atom's spin: V1 −0.038 and −0.028; V2 −0.037 and −0.022; V3 −0.017 and −0.033; V4 −0.022 and −0.020; V5 −0.026 and −0.035; V6 −0.031 and −0.019 μB.", "The remaining notes are on the crystal's structure and ground state.", "Another structure of this formula, one from the Materials Project in space group Pm, lies 8 meV per atom below the crystal."]}, "run_times": {"this_property": ["r²SCAN single point with force-theorem magnetic anisotropy, 3 runs (18 atoms, spin-polarised): from 2.5 min (80 k-points) to 19 min (192 k-points, 1,536-point k-mesh for the non-self-consistent bands) on 16 vCPUs (Intel Xeon), summing to 26 min.", "pymatgen, Ewald sums of magnetic dipoles: 1 s on 4 vCPUs (Intel Xeon).", "Together these used 6.8 vCPU-hours."]}}